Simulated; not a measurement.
{"formula": "SrPd5Ga2", "space_group": "Immm", "property": "pair of antisites", "of": {"defect": "Ga and Pd on each other's sites", "charge": 0}, "method": {"name": "r²SCAN supercell, relaxed in a fixed cell", "program": "dft", "known_error": "It wasn't checked against measurement; in our tests larger cells changed it by up to 0.52 eV, and may change it by more where the two atoms aren't neighbours or leave their sites."}, "notes": ["Two nearby atoms of unlike elements, from among Ga, Pd and Sr, were exchanged in a supercell of 64 atoms that repeats every 10.7 Å, and all atoms were relaxed in the fixed cell.", "An element's sites are numbered in the order in which the structure lists them."], "values": {"energy_to_exchange_two_nearby_atoms_eV": 1.25}, "structure": {"cell": {"a": 3.986, "b": 7.079, "c": 10.135}, "sites": [["Sr", "2a", 0, 0, 0], ["Pd", "2d", 0.5, 0, 0.5], ["Pd", "8l", 0, 0.1943, 0.3535], ["Ga", "4j", 0.5, 0, 0.2617]], "relaxed_in": "r²SCAN", "starting_structure": "a calculated one from the Alexandria database"}, "ground_state": {"method": "r²SCAN", "program": "dft", "energy_above_hull_meV_per_atom": 23, "magnetic_order": "none"}, "notes_on_the_results": {"notes": ["The cheapest pair that stays exchanged is Ga–Pd2 (2.46 Å), whose exchange takes 1.25 eV.", "The mean distance to the atoms that were nearest to each site goes from 2.53 to 2.71 Å with Pd on Ga's site (6 Pd and 1 Ga, which end at 2.40 to 2.87 Å) and from 2.60 to 2.67 Å with Ga on Pd2's site (2 Pd and 2 Ga, which end at 2.40 to 2.85 Å). The distances that shorten by 0.4 Å or more, to under 3.6 Å, are 1 Ga–Pd from 2.97 to 2.51 Å and 1 Ga–Pd from 4.05 to 3.53 Å. One Ga atom moves by 0.6 Å.", "A learned potential (PET-OMat) gave DFT its first guesses, and found no other low minimum by pushing the atoms around this pair, leaving aside any in which it goes back. Also relaxed: Ga–Pd1 (2.41 Å), 0.59 eV higher; Ga–Pd2 (2.59 Å), 0.63 eV higher; Pd1–Sr (5.45 Å), 1.89 eV higher; Ga–Sr (3.32 Å), 2.39 eV higher. Part of that comparison is only on the relaxation's coarser k-points. Pd2–Sr (3.30 Å) and Pd1–Sr (3.54 Å) don't count, since on relaxing one of the two atoms goes back to its own site. Further pairs were relaxed only with that potential, which puts Pd2–Sr (3.84 Å), Ga–Sr (4.28 Å) and Pd1–Sr (5.33 Å) higher, though it can misrank them."]}, "run_times": {"this_property": ["The learned potential PET-OMat, relaxations of a supercell with an antisite pair, 2 runs (64 atoms): 50 s (4 defect positions) and 56 s (6 defect positions) on 16 vCPUs (AMD EPYC).", "r²SCAN relaxation in a fixed cell, 9 runs (64 atoms, 16 k-points): from 52 s (4 steps) to 3.6 min (13 steps) on 16 vCPUs (AMD EPYC), summing to 14 min.", "r²SCAN single point, 17 runs: from 35 s (8 atoms, 1,024 k-points) to 4.8 min (64 atoms, 128 k-points) on 16 vCPUs (AMD EPYC), summing to 31 min.", "r²SCAN single point (8 atoms, 128 k-points): 13 s on 4 vCPUs (AMD EPYC).", "Together these used 13 vCPU-hours.", "Its runs, timed or not, include those on the perfect crystal."]}}